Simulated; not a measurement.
{"formula": "SiAs", "space_group": "C2/m", "property": "point defect", "of": {"defect": "Sn on As's site", "site": ["As", "4i", 0.0383, 0, 0.322]}, "method": {"name": "HSE06 supercell at one k-point, with the atoms held where r²SCAN+rVV10 left them after a search in PBEsol, and corrected for its size", "program": "VASP 6.6.1, with our DFT code for the band gap and the permittivities, and pydefect 0.10.1 for the correction", "known_error": "Only two deep acceptors' levels were checked, which were 0.06 and 0.13 eV deeper than measured."}, "notes": ["Charges from +1 to −1 were calculated, in a supercell of 48 atoms whose images lie 9.8 Å apart. There, at one mean-value k-point, away from Γ, VASP relaxed nine defect structures with PBEsol, and then, with r²SCAN+rVV10, the best at each charge that the defect held. A relaxation stops, often at its first step in the second functional, once it is predicted to gain under 4 meV more in the first or 8 meV in the second, and that gain is counted. One that runs out of steps may have up to 50 meV left. The size correction (after Kumagai and Oba) uses a static permittivity of 7.7 to 11.7 by axis. Of three sites it is on the one that is lowest at a charge of −1, by 0.04 and 0.11 eV in PBEsol. Its other charges were started only there, and on another site its levels may differ.", "Only the nearest neighbours are listed, so longer bonds may be left out.", "The remaining notes are on the crystal's structure and ground state.", "The gap in r²SCAN+rVV10 is typically 20 to 30% too narrow, by our tests."], "caution": "Some of these results are doubtful; see the notes after them.", "values": {"host_band_gap_eV": 1.52, "stable_charges": [0, -1], "transition_levels": [{"charges": "0/-1", "above_valence_band_eV": null, "below_conduction_band_eV": null}]}, "structure": {"cell": {"a": 16.235, "b": 3.67, "c": 9.63, "beta": 107.04}, "sites": [["Si", "4i", 0.0665, 0, 0.0901], ["Si", "4i", 0.2629, 0, 0.7063], ["Si", "4i", 0.368, 0, 0.5853], ["As", "4i", 0.0383, 0, 0.322], ["As", "4i", 0.3342, 0, 0.3282], ["As", "4i", 0.3496, 0, 0.9524]], "relaxed_in": "r²SCAN+rVV10", "starting_structure": "a calculated one from the Open Quantum Materials Database"}, "ground_state": {"method": "r²SCAN+rVV10", "program": "our DFT code", "energy_above_hull_meV_per_atom": 0, "magnetic_order": "none"}, "notes_on_the_results": {"notes": ["VASP then ran HSE06 on three of the defect's structures and on the perfect cell, with the atoms held. Those are the states that were stable in r²SCAN or might become so, and the hybrid hasn't tested any other charge. The valence-band top is the perfect cell's highest level, moved by r²SCAN's step from its k-point to the true top, and the gap of 1.5 eV is HSE06's by our DFT code.", "A carrier is widely spread in the hybrid. In so small a cell its exchange with itself and the size correction then make its level too deep, so that isn't settled. In our tests such acceptors came out 0.15 to 0.35 eV deeper than measured.", "As the Fermi level rises through the gap, the defect's charge goes from 0 to −1. (0/−1) isn't settled, and came out 0.26 eV above the valence-band top and 1.27 eV below the conduction-band bottom. No positive state was found to be stable in the gap (though the crossing (+1/0) lies only 0.16 eV inside the valence band).", "Counting from the valence-band top, the study from r²SCAN+rVV10's energies, in the same gap, has (0/−1) shallow, about 0.083 eV from the valence-band top by a hydrogen-like model.", "At a charge of −1, it has 3 Si at 2.60 to 2.66 Å, where As had 3 Si at 2.39 Å, and lies 0.5 Å off the site. At a charge of 0, with one unpaired electron and 34% of the atoms' spin on one Sn, it has 3 Si at 2.59 to 2.64 Å, where As had 3 Si at 2.39 Å, and lies 0.4 Å off the site.", "At a charge of 0 a carrier has a wide orbital, which in so small a cell gains up to 0.12 eV too much by exchange with itself, so it may be bound that much less."]}, "run_times": {"this_property": ["Our DFT code, r²SCAN single point, 2 runs (12 atoms): 6 s (36 k-points) and 26 s (144 k-points) on 4 vCPUs (Intel Xeon).", "Our DFT code, r²SCAN single point with band energies, 5 runs (12 atoms): from 7 s (36 k-points, bands at 15 k-points) to 22 s (36 k-points, bands at 90 k-points) on 4 vCPUs, summing to 61 s.", "Our DFT code, HSE06 single point with band energies (12 atoms, 60 k-points, bands at 4 k-points): 1.9 min on 16 vCPUs (AMD EPYC).", "Our DFT code, r²SCAN DFPT Γ-point phonons, permittivity and Born charges with their ground state (12 atoms, 96 k-points, further k-points of its own for the field's response): 77 s on 16 vCPUs (AMD EPYC).", "pydefect, finite-size charge corrections, 11 runs: 2 to 3 s each on 4 vCPUs (AMD EPYC), summing to 25 s.", "Its runs, timed or not, include those on the perfect crystal, and the semilocal search for the defect's structures."]}}